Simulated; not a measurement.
{"formula": "Ni12InSb3", "space_group": "P4/mmm", "property": "optical response and colour of a metal", "method": {"name": "r²SCAN", "program": "dft", "known_error": "In our tests on 21 metals, its reflectance near 633 nm missed the measured one by 4 percentage points in the median, but by 19 to 28 in copper, TiN and AuAl₂, and in an earlier test by 38 in VN."}, "notes": ["The spectrum is that of independent particles, without local fields or spin–orbit coupling. The free electrons' damping isn't calculated, but taken as 0.1 eV. The transitions between bands are smeared by 0.1 eV, and their lifetimes, which would smooth peaks and dips, are left out.", "A reflectance is a flat surface's at normal incidence, and the colour is that of its mirror reflection in daylight. They and ε are means over polarisations. The film is free-standing and has that mean ε, and the sunlight is AM1.5G. The sphere is far smaller than the wavelength, and a value for a range is a mean over photon energy.", "The lowest plasmon is taken as the first energy at which ε₁ rises through zero with an ε₂ under 2, or under 5 if that zero is sharp. The strongest peak of energy loss can lie far higher. Over 8 eV ε₁ often grazes zero, so the plasmon can be many eV wide, and another zero could have counted. Its energy hasn't been tested against measurement."], "structure": {"cell": {"a": 3.694, "c": 14.728}, "sites": [["Ni", "1a", 0, 0, 0], ["Ni", "1b", 0, 0, 0.5], ["Ni", "2g", 0, 0, 0.2535], ["Ni", "4i", 0, 0.5, 0.1273], ["Ni", "4i", 0, 0.5, 0.3755], ["In", "1c", 0.5, 0.5, 0], ["Sb", "1d", 0.5, 0.5, 0.5], ["Sb", "2h", 0.5, 0.5, 0.248]], "relaxed_in": "r²SCAN", "starting_structure": "a calculated one from the Alexandria database"}, "values": {"unscreened_plasma_energy_of_free_electrons_eV": 2.74, "least_unscreened_plasma_energy_over_polarisations_eV": 2.23, "polarisation_of_plasmon_and_onset": "across c", "lowest_plasmon_eV": 16.54, "interband_onset_eV": null, "reflectance_percent": {"450 nm": 48, "550 nm": 60, "633 nm": 67, "650 nm": 68}, "permittivity_at_633_nm": {"ε1": -12, "ε2": 20}, "interband_ε2": {"0.5 eV": 33, "0.75 eV": 52, "1 eV": 61, "1.25 eV": 53, "1.5 eV": 44, "2 eV": 18, "3 eV": 8.8, "5 eV": 8.7}, "plasmonic_quality_−ε1/ε2_at_633_nm": 0.6, "colour_CIELAB": {"L*": 82, "a*": 1, "b*": 12, "C*": 12}, "sunlight_absorbed_by_an_opaque_piece_percent": 38, "daylight_through_a_10_nm_film_percent": 28, "width_of_hyperbolic_range_eV": 0.0, "absorption_of_a_small_sphere_in_water_um2_per_um3": {"400 to 700 nm": 21, "700 to 1350 nm": 3.1}, "mean_interband_ε2_from_800_to_2500_nm": 51}, "ground_state": {"method": "r²SCAN", "program": "dft", "energy_above_hull_meV_per_atom": 34, "magnetic_order": "none"}, "notes_on_the_results": {"notes": ["The free electrons' plasma energy is 2.74 eV (3.0 across c and 2.2 along c). The plasmon is given for light polarised across c, where the crystal conducts best. That polarisation's ε₁ first rises through zero at 0.42 eV, but with an ε₂ of 39 that is too damped to count as a plasmon. The lowest zero that is sharp, or has little loss, is the plasmon at 16.54 eV.", "Up to 8 eV, the mean ε₂ of the transitions between bands has local peaks of 62 at 1.0 eV and 11 at 3.9 eV. For light polarised across c, the ε₂ of the transitions between bands is already over 1 at 0.3 eV, the lowest energy that is looked at, so no onset is given. A clear window, in which it stays under 1 just above the plasmon, is looked for only where the plasmon lies under 5 eV.", "The absorption of a small sphere of it in water has no strong, clear peak between 0.5 and 5 eV, but rises to 51 μm² per μm³ by 5 eV. The sphere's plasmon needs ε₁ near −3.5 and a small ε₂.", "From 5.23 eV to 5.43 eV, ε₁ is negative for one polarisation and positive for another, and that is the widest of several such stretches. But to count as hyperbolic it has to be larger in size than ε₂ in both, and no such range is 0.05 eV wide. Within that stretch it comes nearest at 5.32 eV, where ε is 0.41 + 8.7i across c and −0.40 + 8.8i along c."]}, "run_times": {"this_property": ["r²SCAN single point with independent-particle optics (16 atoms, 288 k-points, 266 bands, k·p interpolation between the k-points): 6.9 min on 4 vCPUs (Intel Xeon)."]}}